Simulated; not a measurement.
{"formula": "Rb2Li2SiO4", "space_group": "P-1", "property": "point defect", "of": {"defect": "Li on Si's site"}, "method": {"name": "r²SCAN supercell at one k-point, searched from several starting structures in PBEsol, corrected for its size, and set against HSE06's band edges", "program": "VASP 6.6.1, with our DFT code for the band edges and the permittivity, and pydefect 0.10.1 for the correction"}, "notes": ["Charges from +3 to −3 were calculated, in a supercell of 72 atoms whose images lie 10.3 Å apart. There, at one mean-value k-point, away from Γ, VASP relaxed 26 defect structures with PBEsol, and then, with r²SCAN, the best at each charge that the defect held. A relaxation stops, often at its first step in the second functional, once it is predicted to gain under 4 meV more in the first or 8 meV in the second, and that gain is counted. One that runs out of steps may have up to 50 meV left. The size correction (after Kumagai and Oba) uses a static permittivity of 7.0 to 9.9 by axis.", "The remaining notes are on the crystal's structure and ground state.", "The gap in r²SCAN is typically 20 to 30% too narrow, by our tests."], "caution": "Some of these results are doubtful; see the notes after them.", "values": {"host_band_gap_eV": 5.73, "stable_charges": [0, -1, -2, -3], "further_charges_may_be_stable": true, "transition_levels": [{"charges": "0/-1", "above_valence_band_eV": 1.91, "below_conduction_band_eV": 3.82}, {"charges": "-1/-2", "above_valence_band_eV": 3.36, "below_conduction_band_eV": 2.37}, {"charges": "-2/-3", "above_valence_band_eV": 4.11, "below_conduction_band_eV": 1.62}], "formation_energy_with_fermi_level_at_valence_band_top_eV": {"0": 2.5, "-1": 4.4, "-2": 7.77, "-3": 11.87}, "formation_energy_with_fermi_level_in_mid_gap_eV": 1.54, "growth_for_these_energies": {"favours_the_defect": "most", "chemical_potentials_from_elements_at_0_K_eV": {"Li": -2.42, "Si": -9.46}, "in_equilibrium_with": ["O₂ gas at 1000 K and 1 bar", "solid Rb₃LiSiO₄ (structure by analogy)", "solid Li₂O from the Materials Project"]}, "opposite_growth": {"chemical_potentials_from_elements_at_0_K_eV": {"Li": -0.84, "Si": -0.15}, "in_equilibrium_with": ["solid RbLi₇Si₂O₈ from the Materials Project", "solid RbSi from the Materials Project", "solid Rb₂SiO₃ from the Materials Project"], "adds_to_formation_energy_eV": 7.72}, "unpaired_electrons": {"0": 1, "-1": 0, "-2": 1, "-3": 0}, "capture_of_a_carrier": {"charge_before": -2, "captures": "hole", "zero_phonon_line_eV": 3.36, "relaxation_energy_eV": 2.33, "mean_phonon_energy_meV": 17, "huang_rhys_factor": 138.7, "classical_barrier_to_nonradiative_capture_eV": 0.11, "emission_peak_if_radiative_eV": 1.03, "emission_width_at_300_K_eV": 0.83}}, "structure": {"cell": {"a": 5.458, "b": 5.634, "c": 8.672, "alpha": 83.65, "beta": 74.92, "gamma": 85.94}, "sites": [["Rb", "2i", 0.025, 0.1521, 0.2651], ["Rb", "2i", 0.2911, 0.7256, 0.0205], ["Li", "2i", 0.1971, 0.593, 0.4197], ["Li", "2i", 0.4287, 0.1857, 0.4387], ["Si", "2i", 0.3535, 0.3137, 0.72], ["O", "2i", 0.1398, 0.3581, 0.6128], ["O", "2i", 0.2298, 0.2057, 0.9023], ["O", "2i", 0.4196, 0.8663, 0.3807], ["O", "2i", 0.4994, 0.5598, 0.7191]], "relaxed_in": "r²SCAN", "starting_structure": "a calculated one from the Materials Project"}, "ground_state": {"method": "r²SCAN", "program": "our DFT code", "energy_above_hull_meV_per_atom": 0, "magnetic_order": "none"}, "notes_on_the_results": {"notes": ["Aligned by the mean electrostatic potential, HSE06's valence-band top lies 0.81 eV below r²SCAN's, and its conduction-band bottom 0.14 eV above r²SCAN's, whose gap is 4.78 eV with the supercell's settings. Unless it is said below, a deep level stays put while those edges move, so its depth changes by that edge's shift.", "At a charge of −3, it has 4 O at 1.93 to 2.13 Å, where Si had 4 O at 1.62 to 1.67 Å. At a charge of −2, with one unpaired electron and 92% of the atoms' spin on two O, it has 4 O at 1.92 to 1.98 Å and 2 Li at 2.30 to 2.34 Å, where Si had 4 O at 1.62 to 1.67 Å and 1 Li at 2.50 Å. At a charge of −1, it has 4 O at 1.83 to 1.96 Å and 1 Li at 2.18 Å, where Si had 4 O at 1.62 to 1.67 Å, and lies 0.4 Å off the site, and one O atom has moved 1.2 Å off its site, and two O have formed a bond of 1.52 Å. At a charge of 0, with one unpaired electron and 90% of the atoms' spin on four O, it has 4 O at 1.80 to 1.97 Å and 1 Li at 2.17 Å, where Si had 4 O at 1.62 to 1.67 Å, and lies 0.4 Å off the site, and one O atom has moved 1.4 Å off its site, and two O have formed a bond of 1.43 Å. At a charge of +1, with two unpaired electrons and 83% of the atoms' spin on four O, it has 4 O at 1.79 to 1.95 Å, where Si had 4 O at 1.62 to 1.67 Å, and lies 0.4 Å off the site, and one O atom has moved 1.3 Å off its site, and two O have formed a bond of 1.40 Å.", "At a charge of −2 the defect can capture a hole from the valence-band top, which frees 3.36 eV. The atoms then move, by 7.0 amu^½ Å in mass-weighted distance, and give 2.33 eV to phonons, so the emission peaks at 1.03 eV. Of that relaxation, 0.54 eV is the correction for the cell's size, mostly for the ions' polarisation beyond it. The motion and its forces are only those within the cell. By the forces that set off that motion, the phonons' mean energy is 17 meV, and so the Huang–Rhys factor is 139. That makes the band 0.47 eV wide at half its height in the cold, and 0.83 eV at 300 K. The two states' parabolas cross 0.11 eV up, which is the classical barrier to capture without light. Any error in HSE06's gap passes into these energies. Stiff modes rule the phonons' mean energy, so the Huang–Rhys factor is a lower bound. The hole is taken from its band's edge, though by this method it first traps itself in this crystal, by 0.89 eV, which would lower the zero-phonon line by as much. In our tests in GaN, this method's emission peaks were 0.15 to 0.9 eV too low.", "At a charge of +1, but for the move of the valence-band top to HSE06's, holes are bound hardly more deeply than in the perfect crystal, if at all, and may lie on the host. So that charge isn't counted. Whether a charge more positive than 0 is stable isn't known, since that turns on an energy that this method can't give.", "These numbers aren't settled, and are only for information. With the Fermi level at the valence-band top, the formation energy came out at 4.98 eV at a charge of +3 and 1.58 eV at +1. Counted from the valence-band top, the runs put the level (+1/0) at 0.91 eV.", "O₂ is taken as no richer than at 1000 K and 1 bar, and all else is at 0 K. With the Fermi level less than 1.85 eV below the conduction-band bottom its energy is below zero, so it would form until it had pushed the Fermi level back.", "The size correction reaches 3.0 eV, so the energy at a charge of −3 is less sure. Each charge's spin was chosen at a k-point that splits degenerate levels, and in PBEsol unless another came close there, so a higher one may be the true one. This Li has no valence electron left to give once the defect's charge is −3, so at −1 the further holes are on the host's atoms. Only the nearest neighbours are listed, so longer bonds may be left out. HSE06 often makes so wide a gap too narrow, by a few tenths of an eV or, in the widest, by over 2 eV, so levels may lie further from one edge or both than is given, and one just inside the true gap may be missed. The edges' error also passes into the formation energies of charged states, and of those with a shallow or localised carrier."], "on_the_method": {"known_error": "This sort of defect wasn't checked systematically, but donors' levels deeper than 0.1 eV were 0.4 eV from measured ones on average, and anion vacancies' 0.6 eV; formation energies were 0.5 eV off for Schottky and Frenkel pairs, nearly all in halides, and a like calculation of neutral oxygen vacancies was 0.8 eV off."}}, "run_times": {"this_property": ["Our DFT code, r²SCAN single point (18 atoms, 36 k-points): 9 s on 4 vCPUs (Intel Xeon).", "Our DFT code, HSE06 single point with band energies (18 atoms, 24 k-points, bands at 1 k-point): 49 s on 16 vCPUs (AMD EPYC).", "Our DFT code, r²SCAN single point with band energies (18 atoms, 84 k-points, bands at 4 k-points): 8 s on 16 vCPUs (Intel Xeon).", "Our DFT code, r²SCAN DFPT Γ-point phonons, permittivity and Born charges with their ground state (18 atoms, 36 k-points, further k-points of its own for the field's response): 1.7 min on 4 vCPUs (Intel Xeon 6975P-C).", "pydefect, finite-size charge corrections, 30 runs: 2 to 4 s each on 4 vCPUs, summing to 81 s.", "Its runs, timed or not, include those on the perfect crystal, and any on an element, but not those behind its hull of competing phases."]}}